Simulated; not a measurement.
{"formula": "YZr2Cu4Si4", "space_group": "Immm", "property": "optical response and colour of a metal", "method": {"name": "r²SCAN", "program": "dft", "known_error": "In our tests on 21 metals, its reflectance near 633 nm missed the measured one by 4 percentage points in the median, but by 19 to 28 in copper, TiN and AuAl₂, and in an earlier test by 38 in VN."}, "notes": ["The spectrum is that of independent particles, without local fields or spin–orbit coupling. The free electrons' damping isn't calculated, but taken as 0.1 eV. The transitions between bands are smeared by 0.1 eV, and their lifetimes, which would smooth peaks and dips, are left out.", "A reflectance is a flat surface's at normal incidence, and the colour is that of its mirror reflection in daylight. They and ε are means over polarisations. The film is free-standing and has that mean ε, and the sunlight is AM1.5G. The sphere is far smaller than the wavelength, and a value for a range is a mean over photon energy.", "r²SCAN puts the filled d bands of Cu too high, so any transitions from them begin too low, in a true metal by some tenths of an eV.", "The lowest plasmon is taken as the first energy at which ε₁ rises through zero with an ε₂ under 2, or under 5 if that zero is sharp. The strongest peak of energy loss can lie far higher. Over 8 eV ε₁ often grazes zero, so the plasmon can be many eV wide, and another zero could have counted. Its energy hasn't been tested against measurement."], "values": {"unscreened_plasma_energy_of_free_electrons_eV": 3.1, "least_unscreened_plasma_energy_over_polarisations_eV": 2.5, "polarisation_of_plasmon_and_onset": "along b", "lowest_plasmon_eV": 16.82, "interband_onset_eV": null, "reflectance_percent": {"450 nm": 52, "550 nm": 50, "633 nm": 53, "650 nm": 53}, "permittivity_at_633_nm": {"ε1": 6.8, "ε2": 23}, "interband_ε2": {"0.5 eV": 38, "0.75 eV": 24, "1 eV": 19, "1.25 eV": 19, "1.5 eV": 21, "2 eV": 22, "3 eV": 17, "5 eV": 10}, "colour_CIELAB": {"L*": 76, "a*": 1, "b*": -1, "C*": 2}, "sunlight_absorbed_by_an_opaque_piece_percent": 48, "daylight_through_a_10_nm_film_percent": 21, "width_of_hyperbolic_range_eV": 0.0, "absorption_of_a_small_sphere_in_water_um2_per_um3": {"400 to 700 nm": 11, "700 to 1350 nm": 4.4}, "mean_interband_ε2_from_800_to_2500_nm": 22}, "structure": {"cell": {"a": 3.954, "b": 6.523, "c": 13.18}, "sites": [["Y", "2a", 0, 0, 0], ["Zr", "4j", 0.5, 0, 0.3752], ["Cu", "8l", 0, 0.3081, 0.3285], ["Si", "4h", 0, 0.1827, 0.5], ["Si", "4i", 0, 0, 0.2199]], "relaxed_in": "r²SCAN", "starting_structure": "a calculated one from the Open Quantum Materials Database"}, "ground_state": {"method": "r²SCAN", "program": "dft", "energy_above_hull_meV_per_atom": 42, "magnetic_order": "none"}, "notes_on_the_results": {"notes": ["The free electrons' plasma energy is 3.10 eV (3.1 along a, 3.6 along b and 2.5 along c). The plasmon is given for light polarised along b, where the crystal conducts best. That polarisation's ε₁ first rises through zero at 0.87 eV, but with an ε₂ of 23 that is too damped to count as a plasmon. The lowest zero that is sharp, or has little loss, is the plasmon at 16.82 eV.", "Up to 8 eV, the mean ε₂ of the transitions between bands has a local peak of 25 at 1.8 eV. For light polarised along b, the ε₂ of the transitions between bands is already over 1 at 0.3 eV, the lowest energy that is looked at, so no onset is given. A clear window, in which it stays under 1 just above the plasmon, is looked for only where the plasmon lies under 5 eV.", "At 633 nm, depending on the polarisation, it reflects 51% along a, 51% along b and 56% along c, a contrast of 5 points.", "The absorption of a small sphere of it in water has no strong, clear peak between 0.5 and 5 eV, but rises to 47 μm² per μm³ by 5 eV. The sphere's plasmon needs ε₁ near −3.5 and a small ε₂.", "From 4.13 eV to 5.72 eV, ε₁ is negative for one polarisation and positive for another, and that is the widest of several such stretches. But to count as hyperbolic it has to be larger in size than ε₂ in both, and no such range is 0.05 eV wide. Within that stretch it comes nearest at 5.31 eV, where ε is −1.6 + 10i along a, 2.6 + 9.7i along b and −2.6 + 9.9i along c."]}, "run_times": {"this_property": ["r²SCAN single point with independent-particle optics (11 atoms, 432 k-points, 132 bands, k·p interpolation between the k-points): 2.6 min on 4 vCPUs (AMD EPYC)."]}}